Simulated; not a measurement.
{"formula": "YRuZn2", "space_group": "P2_1/m", "property": "Bader charges", "method": {"name": "r²SCAN, with Bader's analysis of the density", "program": "our DFT code", "known_error": "In our tests on over 100 crystals, our DFT code's and VASP's mean charges of an element differed by 0.01 e in the median, and by about 0.3 e at most, in perchlorates, where our DFT code's match a calculation with all the electrons."}, "notes": ["A Bader charge is not an oxidation state: in a salt it's usually smaller, and in an alloy it also counts how the atoms share the space.", "Our own script averages the atoms' charges, and gives any maximum of the density on a bond between two like atoms of a non-metal or metalloid to those atoms.", "Electrons between the atoms, as in an electride, count as an atom's unless the density has a maximum there."], "values": {"mean_charges_e": {"Y": 1.6, "Ru": -1.14, "Zn": -0.23}, "mean_basin_volumes_Å3": {"Y": 15.4, "Ru": 22.1, "Zn": 16.5}}, "structure": {"cell": {"a": 4.441, "b": 6.519, "c": 5.149, "beta": 109.16}, "sites": [["Y", "2e", 0.057, 0.25, 0.1556], ["Ru", "2e", 0.8607, 0.25, 0.6005], ["Zn", "4f", 0.4041, 0.0563, 0.7236]], "relaxed_in": "r²SCAN", "starting_structure": "a calculated one from the Alexandria database"}, "ground_state": {"method": "r²SCAN", "program": "our DFT code", "energy_above_hull_meV_per_atom": 63, "magnetic_order": "none"}, "run_times": {"this_property": ["Our DFT code, r²SCAN single point with Bader charges (8 atoms, 630 k-points): 11 s on 16 vCPUs (AMD EPYC)."]}}